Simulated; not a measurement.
{"formula": "Mg3VO4", "space_group": "P2/c", "property": "orbital make-up of the electronic states", "method": {"name": "r²SCAN+U (U = 1 eV on V), with Löwdin's projections of the states", "program": "our DFT code", "known_error": "In our tests on eleven compounds of Cr to Ni, VASP's U, which acts on other orbitals than our DFT code's, gave the d states 1 to 9 points more of the valence edge, in one made the lowest empty state another band's, and moved the d states' centre up by up to 0.4 eV and the anion's p down by up to 0.6 in the five where those were compared, while another choice of orbitals often changes a share by 10 to 60% of itself."}, "notes": ["Our DFT code projects the states on free atoms' orbitals, made orthogonal by Löwdin's method, and our own script averages over energy, so counts and shares are approximate.", "A shell's centre is the mean energy of the middle 80% of its filled states, over all its element's atoms, and its marks are the means around their 10% and 90% points. Its count includes its share of the bonds, so a formally empty shell has one too.", "What a shell has below the lowest energy that is counted, as in the 2s bands of N, O and F, is left out, so its count can be short.", "Energies are from the valence-band top, and states are counted down to −12 eV. A shell may have gaps between its marks, so its centre is a mean and needn't be a level. Weight in a distant band can pull a mark far out, and the centre too.", "The U lowers the filled states of the shell that it acts on and raises the empty ones, so these figures depend on its size.", "The shares of the highest filled and the lowest empty state are means over any states that are degenerate with them. Those within 0.3 eV can differ, since a flatter band nearby can outweigh that state.", "The remaining notes are on the crystal's structure and ground state.", "In our tests on oxides, the gap in r²SCAN with a U missed measured ones by 0.5 eV on average, and was about as often too wide as too narrow.", "r²SCAN+U can choose the wrong magnetic order, or give one to a crystal that really has none."], "caution": "Some of these results are doubtful; see the notes after them.", "values": {"filled_shells": {"V 3d": {"electrons_per_atom": 3.6, "centre_eV": -1.15, "lower_mark_eV": -5.7, "upper_mark_eV": -0.1}, "O 2p": {"electrons_per_atom": 5.4, "centre_eV": -4.95, "lower_mark_eV": -6.8, "upper_mark_eV": -3.7}}, "shares_within_0.3_eV_of_the_valence_band_top_percent": {"V 3d": 86, "O 2p": 12, "the rest": 2}, "shares_within_0.3_eV_of_the_conduction_band_bottom_percent": {"O 2p": 3, "the rest": 97}, "shares_of_the_highest_filled_state_percent": {"V 3d": 86, "O 2p": 13, "the rest": 1}, "shares_of_the_lowest_empty_state_percent": {"the rest": 100}}, "structure": {"cell": {"a": 5.203, "b": 5.996, "c": 5.162, "beta": 109.34}, "sites": [["Mg", "2e", 0, 0.1236, 0.25], ["Mg", "2e", 0, 0.626, 0.25], ["Mg", "2f", 0.5, 0.8769, 0.25], ["V", "2f", 0.5, 0.3792, 0.25], ["O", "4g", 0.2398, 0.3691, 0.5001], ["O", "4g", 0.2485, 0.1219, 0.9962]], "relaxed_in": "r²SCAN+U (U = 1 eV on V)", "starting_structure": "a calculated one from the Open Quantum Materials Database"}, "ground_state": {"method": "r²SCAN+U", "program": "our DFT code", "energy_above_hull_meV_per_atom": 4, "magnetic_order": "antiferromagnetic"}, "notes_on_the_results": {"notes": ["The rest of the states lies in shells that aren't named, such as most elements' outer s, or in no orbital, as between the atoms. At the conduction-band bottom it is so large that the named shells are a poor description. Most metals' empty p shells aren't projected on, so their neighbours' counts and shares take in part of that weight.", "The remaining notes are on the crystal's structure and ground state.", "The lowest calculated mixture of competing phases rests on the fitted energy of V, with which that metal's compounds are usually off by 0.1 eV for each of its atoms, and seldom by over 0.3. Alloys and other metal-rich compounds of V are left out in r²SCAN+U, and one of them might lower the mixture."]}, "run_times": {"this_property": ["Our DFT code, r²SCAN+U single point with density of states (32 atoms, 80 k-points, 768-point k-mesh for the density of states, spin-polarised): 66 s on 16 vCPUs (AMD EPYC)."]}}